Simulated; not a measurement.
{"formula": "OsO2F3", "space_group": "Pc", "property": "Mössbauer parameters", "of": {"nucleus": "189Os"}, "method": {"name": "r²SCAN+rVV10", "program": "dft", "known_error": "These runs use's own PAW data, which differ from the ground state's."}, "notes": ["The parameters are for atoms at rest. Velocities are for the γ ray of 36.2 keV. The coupling is eQVzz, for the ground level's tabulated quadrupole moment Q of +860 mb (Stone, IAEA, INDC(NDS)-0833, 2021). A site's number counts its element's sites in the structure's order.", "The isomer shift is against a source of ¹⁸⁹Ir, from the density at the nucleus by a straight line that is fitted to the measured shifts of 5 sites. So few sites, none of them in an alloy, make the known error itself unsure, and three of them are complex ions, which we calculated in salts of our own choice. We haven't compared this nucleus's calculated couplings with measured ones.", "Spin–orbit coupling is left out, which can move the gradients at and beside Os. In our tests it moved some heavy elements' by next to nothing, and Bi's in Bi₂Se₃ by over half."], "caution": "The crystal's structure or ground state is in some doubt; see the notes after the results.", "structure": {"cell": {"a": 5.317, "b": 4.922, "c": 11.917, "beta": 99.42}, "sites": [["Os", "2a", 0, 0.0072, 0], ["Os", "2a", 0.3797, 0.4727, 0.7201], ["O", "2a", 0.4343, 0.3591, 0.3444], ["O", "2a", 0.516, 0.1682, 0.7511], ["O", "2a", 0.5797, 0.3777, 0.1429], ["O", "2a", 0.7659, 0.1248, 0.5572], ["F", "2a", 0.0482, 0.3608, 0.733], ["F", "2a", 0.1318, 0.1994, 0.1479], ["F", "2a", 0.2199, 0.3177, 0.5517], ["F", "2a", 0.3094, 0.1308, 0.9648], ["F", "2a", 0.8462, 0.3283, 0.9403], ["F", "2a", 0.9332, 0.1431, 0.3546]], "relaxed_in": "r²SCAN+rVV10", "starting_structure": "a measured one from the Crystallography Open Database"}, "values": {"sites": {"Os1": {"isomer_shift_mm_per_s": -0.54, "quadrupole_coupling_mm_per_s": 8.57, "Vzz_1e21_V_per_m2": 12.0, "asymmetry": 0.75, "Vzz_axis": "at 13° to its shortest bond (to O)"}, "Os2": {"isomer_shift_mm_per_s": -2.92, "quadrupole_coupling_mm_per_s": -28.51, "Vzz_1e21_V_per_m2": -40.0, "asymmetry": 0.38, "Vzz_axis": "towards a neighbouring O"}}, "mean_isomer_shift_mm_per_s": -1.73}, "ground_state": {"method": "r²SCAN+rVV10", "program": "dft", "energy_above_hull_meV_per_atom": 22, "magnetic_order": "none"}, "notes_on_the_results": {"notes": ["By Löwdin's projections in the DFT code, Os1's d orbitals hold 5.43 electrons, and dxy + dx²−y² − (dxz + dyz)/2 − dz² is +0.81, with z along the axis of Vzz; Os2's d orbitals hold 5.32 electrons, and dxy + dx²−y² − (dxz + dyz)/2 − dz² is +0.03, with z along the axis of Vzz. These counts move charge from anions to cations, so they compare only between sites with like neighbours, and to about 0.03 electron. A positive imbalance makes Vzz more positive, but uneven p orbitals, which aren't counted, often outweigh it.", "The remaining notes are on the crystal's structure and ground state.", "Its volume ends 5% smaller than in the measured structure from which it began. The calculation leaves out thermal and zero-point expansion.", "At its size, the gap in r²SCAN+rVV10 is typically 20 to 40% too narrow, by our tests, and can be under half the real one."]}, "run_times": {"this_property": ["r²SCAN+rVV10 single point with electric field gradients (24 atoms, 120 k-points): 49 s on 4 vCPUs (Intel Xeon).", "r²SCAN+rVV10 single point (24 atoms, 120 k-points): 28 s on 16 vCPUs (AMD EPYC).", "Together these used 11 vCPU-minutes."]}}